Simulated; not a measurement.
{"formula": "La3MnN5", "space_group": "I4/mcm", "property": "orbital make-up of the electronic states", "method": {"name": "r²SCAN, with Löwdin's projections of the states", "program": "our DFT code", "known_error": "In our tests on 61 crystals, our DFT code and VASP agreed within 0.05 eV on a centre and 1 point on a share nine times in ten, but another choice of orbitals often changes a share by 10 to 60% of itself, and typically moves a centre by 0.1 eV, or by 0.3 for an early metal's d and 0.7 for a metal's p."}, "notes": ["Our DFT code projects the states on free atoms' orbitals, made orthogonal by Löwdin's method, and our own script averages over energy, so counts and shares are approximate.", "A shell's centre is the mean energy of the middle 80% of its filled states, over all its element's atoms, and its marks are the means around their 10% and 90% points. Its count includes its share of the bonds, so a formally empty shell has one too.", "What a shell has below the lowest energy that is counted, as in the 2s bands of N, O and F, is left out, so its count can be short.", "Energies are from the Fermi level, and states are counted down to −12 eV. A shell may have gaps between its marks, so its centre is a mean and needn't be a level. Weight in a distant band can pull a mark far out, and the centre too.", "Densities of states are of both spins, and are converged to about 5%, except beside narrow peaks and in dips. Those at the Fermi level are averaged over about 0.1 eV, so beside a steep edge they take in its tail.", "The rest of the states lies in shells that aren't named, such as most elements' outer s, or in no orbital, as between the atoms. Most metals' empty p shells aren't projected on, so their neighbours' counts and shares take in part of that weight.", "The d shell of La is wide enough to take in part of the neighbours' states, so its weight in the filled states and at the Fermi level can be too high.", "The f shell of La is empty in the free atom, so its count is mixed in from other states, and its weight in the filled states and at the Fermi level depends much on the projection.", "The remaining notes are on the crystal's structure and ground state.", "r²SCAN can give a metal moments that are too large, or that the real one lacks, and can choose the wrong order."], "structure": {"cell": {"a": 6.886, "c": 11.136}, "sites": [["La", "4a", 0, 0, 0.25], ["La", "8h", 0.1762, 0.6762, 0], ["Mn", "4b", 0, 0.5, 0.25], ["N", "4c", 0, 0, 0], ["N", "16l", 0.1402, 0.6402, 0.3433]], "relaxed_in": "r²SCAN", "starting_structure": "a calculated one from the Alexandria database"}, "values": {"filled_shells": {"La 5d": {"electrons_per_atom": 1.4, "centre_eV": -3.1, "lower_mark_eV": -5.3, "upper_mark_eV": -1.2}, "La 4f": {"electrons_per_atom": 0.2, "centre_eV": -2.03, "lower_mark_eV": -4.3, "upper_mark_eV": -0.6}, "Mn 3d": {"electrons_per_atom": 5.0, "centre_eV": -4.64, "lower_mark_eV": -5.5, "upper_mark_eV": -1.7}, "N 2p": {"electrons_per_atom": 3.9, "centre_eV": -3.08, "lower_mark_eV": -5.0, "upper_mark_eV": -1.1}}, "states_at_the_fermi_level_per_eV_per_atom": 0.36, "mean_states_per_eV_per_atom_in_ranges_from_the_fermi_level": {"−1.5 to 0 eV": 0.39, "−0.3 to 0 eV": 0.3, "0 to 0.3 eV": 0.26, "0 to 1.5 eV": 0.29}, "shares_at_the_fermi_level_percent": {"N 2p": 45, "Mn 3d": 37, "La 5d": 10, "La 4f": 4, "the rest": 4}, "states_at_the_fermi_level_per_eV_per_atom_of_its_element": {"La 5d": 0.11, "La 4f": 0.039, "Mn 3d": 1.19, "N 2p": 0.29}}, "ground_state": {"method": "r²SCAN", "program": "our DFT code", "energy_above_hull_meV_per_atom": 0, "magnetic_order": "ferromagnetic"}, "notes_on_the_results": {"notes": ["Within 1.5 eV of the Fermi level the density of states, per eV and atom and averaged over about 0.1 eV, is highest (0.73) at −1.40 eV. Within 1.5 eV of the Fermi level it is lowest (0.14) at −0.35 eV."]}, "run_times": {"this_property": ["Our DFT code, r²SCAN single point with density of states (18 atoms, 7×7×7 k-mesh, 12×12×12 k-mesh for the density of states, spin-polarised): 85 s on 16 vCPUs (AMD EPYC)."]}}